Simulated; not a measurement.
{"formula": "Ba3MnPaS6", "space_group": "R-3c", "property": "magnetic ordering temperature, exchange couplings and magnons", "method": {"name": "r²SCAN+rVV10 fit to collinear orders' energies, with a classical Monte Carlo", "program": "The DFT code and UppASD 6.0.2", "known_error": "On insulators in our tests, it came within a quarter of the measured ordering temperature for 8 of 17, and was mostly too high."}, "notes": ["These values belong to the calculated collinear order, which may well not be the real one, and another order would have others.", "The couplings are from the energies of collinear orders, with the relaxed crystal held. 11 runs were made, in cells of up to 44 atoms. The k-meshes have 20 to 54 points.", "The Curie–Weiss temperature is much rougher than an ordering temperature, and can have the wrong sign where couplings compete.", "For Cr, Mn, Fe and Ni, r²SCAN's couplings are about 1.2 to 2.2 times too strong (judging by Alaei et al., arXiv:2504.15764). Classical spins order too low, which partly hides that in the temperature.", "The remaining notes are on the crystal's structure and ground state.", "Few compounds of Pa have been made, so a missing competing phase is likelier than usual.", "A partly filled 5f shell has several states in r²SCAN, and a calculation can end in one that is up to 0.1 eV per atom above the lowest, with another gap and another ranking of the magnetic orders.", "r²SCAN puts the filled 5f levels of protactinium too high and the empty ones too low, so the real gap may be much wider than r²SCAN's.", "The ground state's band edges weren't searched for again with spin–orbit coupling, so its gap with that may be too wide. The ground state's two gaps alone don't show whether spin–orbit coupling has inverted the bands.", "With spin–orbit coupling a gap in r²SCAN+rVV10 is usually too narrow, unless the bands are inverted, so it needn't be nearer the real one than the gap without.", "r²SCAN+rVV10 can choose the wrong magnetic order, or give one to a crystal that really has none."], "caution": "Some of these results are doubtful; see the notes after them.", "values": {"neel_temperature_K": null}, "structure": {"cell": {"a": 12.062, "c": 13.705}, "sites": [["Ba", "18e", 0.3795, 0, 0.25], ["Mn", "6b", 0, 0, 0], ["Pa", "6a", 0, 0, 0.25], ["S", "36f", 0.0242, 0.1802, 0.3833]], "relaxed_in": "r²SCAN+rVV10", "starting_structure": "a guess, made by putting other elements into another crystal's structure, and relaxing or resizing it with learned potentials"}, "ground_state": {"method": "r²SCAN+rVV10", "program": "dft", "energy_above_hull_meV_per_atom": 0, "magnetic_order": "antiferromagnetic"}, "notes_on_the_results": {"notes": ["Those differ slightly, which adds to the error of any difference between the runs, and can by itself fail a check.", "Because of the f moments of Pa, none of the figures below is given as a value.", "They are fitted to E = −Σ J e·e over pairs of unit vectors, so a positive J favours parallel spins. There are 6 couplings, out to 7.3 Å, which take in those of longer bonds. The fit misses the energies by 3.0 meV per spin, where those energies span 57 meV per spin. So large a misfit could hide weak couplings that matter, so the results are rough. The spins are Mn 5.0 and Pa 1.0 μB, by the orders' net moments. Spin–orbit coupling is left out, and the functional describes the f moments of Pa badly, so what follows may be far from the truth.", "The chief couplings in meV, each with the first atom's number of such neighbours and how their spins lie: Mn–Pa +23.2 (2 at 3.43 Å, parallel), −5.4 (6 at 7.06 Å, 67% opposed); Mn–Mn −16.4 (2 at 6.85 Å, parallel), +4.8 (6 at 7.33 Å, 67% opposed); Pa–Pa −7.5 (2 at 6.85 Å, parallel), +3.6 (6 at 7.33 Å, 67% opposed).", "All of one atom's couplings add up to: Mn +14.9, Pa +35.1 meV. In such a sum each counts as positive where it favours this order. In the model, parallel spins lie 4.9 meV per spin above this order, with the structure held.", "Cooled in UppASD, the model ends in a spiral or canted state, 21 meV per spin below this order. That gain is 63.1% of the cooled state's energy. In that state the Mn–Pa pairs at 3.43 Å that are parallel in this order have a mean cosine of +0.20, and the Mn–Mn pairs at 6.85 Å that are parallel in this order have a mean cosine of −0.92.", "In a classical Monte Carlo (UppASD) the cooled state orders at 164 K, against 263 K in mean field. That state isn't the collinear order that was calculated. The Curie–Weiss temperature is +7.8 K for these classical spins.", "With the same couplings, quantum spins that all had one S would have mean-field and Curie–Weiss temperatures (S + 1)/S times as large as these classical ones. But the model's moments differ in size, and if the real spins do too, no such factor holds.", "The remaining notes are on the crystal's structure and ground state.", "The ground state's moments on protactinium are the spins alone, without the orbital moments that spin–orbit coupling brings. The real moments on protactinium, and their order, may be quite different, or they may vanish."]}, "run_times": {"this_property": ["r²SCAN+rVV10 single point, 10 runs (spin-polarised): from 16 s (22 atoms, 54 k-points) to 1.9 min (44 atoms, 20 k-points) on 16 vCPUs (Intel Xeon), summing to 7.8 min.", "r²SCAN+rVV10 single point (22 atoms, 54 k-points, spin-polarised): 71 s on 16 vCPUs (Intel Xeon).", "UppASD, classical Heisenberg Monte Carlo temperature scan with the model's ground state (8 spins and 64 couplings per cell, supercells of some thousands of spins): 26 s on 16 vCPUs (AMD EPYC).", "Together these used 2.5 vCPU-hours."]}}